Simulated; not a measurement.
{"formula": "Ca2Cr3O8", "space_group": "P-1", "property": "electric field gradients and quadrupole couplings", "method": {"name": "r²SCAN+U (U = 1 eV on Cr)", "program": "dft", "known_error": "In our tests on 74 crystals, none a known magnet or with a U, 83 quadrupole couplings lay typically 10% from the measured ones, but small ones can be far off, and in four salts with nearly degenerate d orbitals Fe's Mössbauer splittings were mostly 1.6 to 3 times too large."}, "notes": ["The gradients are for atoms at rest. Vzz is the tensor's principal value of largest size. A coupling is the size of eQVzz/h, for the isotope's tabulated quadrupole moment Q (Stone, IAEA, INDC(NDS)-0833, 2021). A site's number counts its element's sites in the structure's order.", "The gradients are those of the magnetic state, whose order, uneven filling of the orbitals or slight distortion can give a site a gradient or an asymmetry that the structure's symmetry forbids. Where it makes a site's atoms differ, the largest is given. An NQR line leaves out the hyperfine field of that order, which would split it.", "The remaining notes are on the crystal's structure and ground state.", "r²SCAN+U can choose the wrong magnetic order, or give one to a crystal that really has none.", "With a U, an order of the d orbitals can distort a crystal far more than it really does."], "caution": "Some of these results are doubtful; see the notes after them.", "structure": {"cell": {"a": 4.985, "b": 5.915, "c": 6.242, "alpha": 61.92, "beta": 72.04, "gamma": 89.63}, "sites": [["Ca", "2i", 0.1707, 0.723, 0.5475], ["Cr", "1a", 0, 0, 0], ["Cr", "2i", 0.4896, 0.2631, 0.9958], ["O", "2i", 0.1051, 0.6841, 0.1921], ["O", "2i", 0.1124, 0.1176, 0.2048], ["O", "2i", 0.408, 0.0969, 0.8022], ["O", "2i", 0.4621, 0.5917, 0.7924]], "relaxed_in": "r²SCAN+U (U = 1 eV on Cr)", "starting_structure": "a calculated one from the Alexandria database"}, "values": {"sites": {"Ca": {"Vzz_1e21_V_per_m2": -3.14, "asymmetry": 0.53, "isotope": "43Ca", "quadrupole_coupling_size_MHz": 3.1, "highest_NQR_line_MHz": 0.644}, "Cr1": {"Vzz_1e21_V_per_m2": -7.68, "asymmetry": 0.86, "isotope": "53Cr", "quadrupole_coupling_size_MHz": 27.9, "highest_NQR_line_MHz": 15.6}, "Cr2": {"Vzz_1e21_V_per_m2": -5.71, "asymmetry": 0.35, "isotope": "53Cr", "quadrupole_coupling_size_MHz": 20.7, "highest_NQR_line_MHz": 10.6}, "O1": {"Vzz_1e21_V_per_m2": 1.95, "asymmetry": 0.85, "Vzz_axis": "at 59° to its shortest bond (to Cr)", "isotope": "17O", "quadrupole_coupling_size_MHz": 1.2, "highest_NQR_line_MHz": 0.327}, "O2": {"Vzz_1e21_V_per_m2": 3.06, "asymmetry": 0.61, "Vzz_axis": "at 31° to its shortest bond (to Cr)", "isotope": "17O", "quadrupole_coupling_size_MHz": 1.89, "highest_NQR_line_MHz": 0.534}, "O3": {"Vzz_1e21_V_per_m2": -2.61, "asymmetry": 0.75, "Vzz_axis": "at 69° to its shortest bond (to Cr)", "isotope": "17O", "quadrupole_coupling_size_MHz": 1.62, "highest_NQR_line_MHz": 0.445}, "O4": {"Vzz_1e21_V_per_m2": -2.32, "asymmetry": 0.98, "isotope": "17O", "quadrupole_coupling_size_MHz": 1.44, "highest_NQR_line_MHz": 0.381}}}, "ground_state": {"method": "r²SCAN+U", "program": "dft", "energy_above_hull_meV_per_atom": 63, "magnetic_order": "ferromagnetic"}, "notes_on_the_results": {"notes": ["By Löwdin's projections, O2's p orbital along the axis of Vzz holds 1.60 electrons, and the two across it 1.67 each on average; O3's p orbital along the axis of Vzz holds 1.71 electrons, and the two across it 1.65 each on average; O4's p orbital along the axis of Vzz holds 1.67 electrons, and the two across it 1.61 each on average. These counts move charge from anions to cations, so they compare only between sites with like neighbours, and to about 0.03 electron. In our tests an imbalance of under 0.2 electron followed the gradient poorly.", "Where the asymmetry is near 1, Vzz's sign and axis say little.", "The remaining notes are on the crystal's structure and ground state.", "The crystal's relaxation began in space group C2/m with 13 atoms in the primitive cell, and didn't keep that symmetry.", "Learned potentials relaxed some other structures of this formula and put them higher, and DFT didn't calculate them, so one may still be lower.", "The electrons with a U may settle in several states, and this is the lowest that a search found in this cell.", "In our tests on oxides of tetravalent or pentavalent Cr, so narrow a gap in r²SCAN with a U was typically a quarter of HSE06's. So it may be several times too narrow, though the only one that we could set against measurement was too wide."]}, "run_times": {"this_property": ["r²SCAN+U single point with electric field gradients (13 atoms, 288 k-points, spin-polarised): 36 s on 16 vCPUs (AMD EPYC).", "r²SCAN+U single point (13 atoms, 288 k-points, spin-polarised): 45 s on 16 vCPUs (AMD EPYC).", "Together these used 22 vCPU-minutes."]}}